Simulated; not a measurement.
{"formula": "VSi2", "space_group": "P6_422", "property": "the elastic constants, and the bulk, shear and Young's moduli, in a hybrid", "method": {"name": "small strains in a hybrid, starting from the crystal as relaxed in PBE0", "program": "dft", "run_in": "PBE0", "in_general": "The crystal is strained slightly along each independent direction, in the hybrid that relaxed it and its own magnetic order. Each cell's atoms are relaxed on a coarse k-mesh, and r²SCAN's change of stress on a fine one corrects for that, except in a magnetic or correlated insulator, or where a strain nearly closes r²SCAN's gap. The moduli are Hill's means at 0 K. The DFT code relaxes the crystal and each strained cell's atoms, and gives the stresses. Our own scripts combine them and fit the constants.", "caveats": ["The DFT code strained the relaxed crystal in PBE0. Its largest moment is 0.25 μB. Its stresses are corrected for a coarse k-mesh by runs of r²SCAN."]}, "caution": "Some of these results are doubtful; see the notes after them.", "structure": {"cell": {"a": 4.513, "c": 6.294}, "sites": [["V", "3c", 0.5, 0, 0], ["Si", "6i", 0.1628, 0.3256, 0]], "relaxed_in": "PBE0", "starting_structure": "a measured one from the Crystallography Open Database"}, "values": {"bulk_modulus_in_GPa": 200, "shear_modulus_in_GPa": 173, "Young's_modulus_in_GPa": 402}, "notes_on_the_results": {"notes": ["The DFT code strained the relaxed crystal in PBE0. Its largest moment is 0.25 μB. Its stresses are corrected for a coarse k-mesh by runs of r²SCAN. r²SCAN has next to no gap there, so that correction is rough. With unscreened exchange a metal's shear constants may be further off.", "Elastic constants in GPa (atoms relaxed under strains of about 2%, x along a and y in the plane of a and b): C₁₁ = 427, C₁₂ = 66.4, C₁₃ = 86.3, C₃₃ = 469, C₄₄ = 162.", "A polycrystal, by Hill's mean: bulk modulus 200 GPa, shear modulus 173 GPa, Young's modulus 402 GPa, Poisson's ratio 0.16.", "With 245 k-points on the coarse mesh in place of 144, the bulk and shear moduli are 200 and 171 GPa, and single strains' stiffnesses move by up to 4%.", "Held at the hybrid's lattice and not its own, and with its atoms relaxed, r²SCAN gives a bulk modulus of 199 GPa and a shear modulus of 168 GPa."], "on_the_method": {"caveats": ["r²SCAN has next to no gap there, so that correction is rough. With unscreened exchange a metal's shear constants may be further off.", "With 245 k-points on the coarse mesh in place of 144, the bulk and shear moduli are 200 and 171 GPa, and single strains' stiffnesses move by up to 4%."]}}, "run_times": {"this_calculation": ["r²SCAN relaxation in a fixed cell for the elastic constants, 6 runs (9 atoms, 1,521 k-points, spin-polarised): from 39 s (3 steps) to 6.1 min (4 steps) on 16 vCPUs, summing to 16 min.", "PBE0 relaxation in a fixed cell for the elastic constants, 5 runs (9 atoms, 144 k-points, spin-polarised): from 2.2 min (4 steps) to 11 min (5 steps) on 16 vCPUs, summing to 28 min.", "r²SCAN single point for the elastic constants, 18 runs (9 atoms, spin-polarised): from 15 s (144 k-points) to 58 s (245 k-points) on 4 vCPUs (AMD EPYC), summing to 9.3 min.", "r²SCAN single point for the elastic constants, 10 runs (9 atoms, 1,521 k-points, spin-polarised): 20 s to 2.8 min each on 16 vCPUs, summing to 11 min.", "PBE0 single point for the elastic constants, 5 runs (9 atoms, 245 k-points, spin-polarised): 4.2 to 12 min each on 16 vCPUs, summing to 34 min.", "Together these used 24 vCPU-hours."]}}